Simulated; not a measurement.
{"formula": "ScSb", "space_group": "Pm-3m", "property": "optical response and colour of a metal", "method": {"name": "r²SCAN", "program": "dft", "known_error": "In our tests on 21 metals, its reflectance near 633 nm missed the measured one by 4 percentage points in the median, but by 19 to 28 in copper, TiN and AuAl₂, and in an earlier test by 38 in VN."}, "notes": ["The spectrum is that of independent particles, without local fields or spin–orbit coupling. The free electrons' damping isn't calculated, but taken as 0.1 eV. The transitions between bands are smeared by 0.1 eV, and their lifetimes, which would smooth peaks and dips, are left out.", "A reflectance is a flat surface's at normal incidence, and the colour is that of its mirror reflection in daylight. They and ε are means over polarisations. The film is free-standing and has that mean ε, and the sunlight is AM1.5G. The sphere is far smaller than the wavelength, and a value for a range is a mean over photon energy.", "The lowest plasmon is taken as the first energy at which ε₁ rises through zero with an ε₂ under 2, or under 5 if that zero is sharp. The strongest peak of energy loss can lie far higher."], "structure": {"cell": {"a": 3.62}, "sites": [["Sc", "1a", 0, 0, 0], ["Sb", "1b", 0.5, 0.5, 0.5]], "relaxed_in": "r²SCAN", "starting_structure": "a calculated one from the Open Quantum Materials Database"}, "values": {"unscreened_plasma_energy_of_free_electrons_eV": 4.28, "lowest_plasmon_eV": 6.54, "interband_onset_eV": null, "reflectance_percent": {"450 nm": 52, "550 nm": 49, "633 nm": 47, "650 nm": 47}, "permittivity_at_633_nm": {"ε1": 5.2, "ε2": 17}, "interband_ε2": {"0.5 eV": 70, "0.75 eV": 24, "1 eV": 11, "1.25 eV": 9.3, "1.5 eV": 15, "2 eV": 18, "3 eV": 16, "5 eV": 11}, "colour_CIELAB": {"L*": 75, "a*": 1, "b*": -3, "C*": 3}, "sunlight_absorbed_by_an_opaque_piece_percent": 44, "daylight_through_a_10_nm_film_percent": 25, "absorption_of_a_small_sphere_in_water_um2_per_um3": {"400 to 700 nm": 14, "700 to 1350 nm": 8.5}, "mean_interband_ε2_from_800_to_2500_nm": 20}, "ground_state": {"method": "r²SCAN", "program": "dft", "energy_above_hull_meV_per_atom": 452, "magnetic_order": "none"}, "notes_on_the_results": {"notes": ["The mean ε₁ first rises through zero at 1.31 eV, but with an ε₂ of 11 that is too damped to count as a plasmon. The lowest zero that is sharp, or has little loss, is the plasmon at 6.54 eV.", "Up to 8 eV, the mean ε₂ of the transitions between bands has local peaks of 19 at 2.6 eV, 12 at 4.4 eV and 6.7 at 6.8 eV. It is already over 1 at 0.3 eV, the lowest energy that is looked at, so no onset is given. A clear window, in which it stays under 1 just above the plasmon, is looked for only where the plasmon lies under 5 eV.", "Between 0.5 and 5 eV, a small sphere of it in water absorbs with its most prominent peak at 4.00 eV, where its cross-section for each volume is 47 μm² per μm³ and ε is −0.88 + 8.3i. The sphere's plasmon needs ε₁ near −3.5 and a small ε₂.", "The remaining notes are on the crystal's structure and ground state.", "The crystal lies 452 meV per atom above another structure of this formula, a measured one (COD 1527139) in space group Fm-3m."]}, "run_times": {"this_property": ["r²SCAN single point with independent-particle optics (2 atoms, 1,372 k-points, 20 empty bands, k·p interpolation between the k-points): 27 s on 4 vCPUs (AMD EPYC)."]}}